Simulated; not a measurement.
{"formula": "BaHgGa2Cl8", "space_group": "R-3", "property": "Bader charges", "method": {"name": "r²SCAN+rVV10, with Bader's analysis of the density", "program": "our DFT code", "known_error": "In our tests on over 100 crystals, our DFT code's and VASP's mean charges of an element differed by 0.01 e in the median, and by about 0.3 e at most, in perchlorates, where our DFT code's match a calculation with all the electrons."}, "notes": ["Sites are numbered by element in the order of the structure's list, and are given only where an element's atoms differ by 0.05 e or more.", "A Bader charge is not an oxidation state: in a salt it's usually smaller, and in an alloy it also counts how the atoms share the space.", "Our own script averages the atoms' charges, and gives any maximum of the density on a bond between two like atoms of a non-metal or metalloid to those atoms.", "The values leave out spin–orbit coupling.", "The remaining notes are on the crystal's structure and ground state.", "The gap of a halide in r²SCAN+rVV10 is typically 25 to 35% too narrow, by our tests."], "caution": "The crystal's structure or ground state is in some doubt; see the notes after the results.", "values": {"mean_charges_e": {"Ba": 1.66, "Hg": 0.02, "Ga": 1.66, "Cl": -0.63}, "charges_of_unlike_sites_e": {"Cl1": -0.57, "Cl2": -0.64}, "mean_basin_volumes_Å3": {"Ba": 28.5, "Hg": 39.8, "Ga": 11.0, "Cl": 32.8}}, "structure": {"cell": {"a": 6.661, "c": 27.586}, "sites": [["Ba", "3a", 0, 0, 0], ["Hg", "3b", 0, 0, 0.5], ["Ga", "6c", 0, 0, 0.2395], ["Cl", "6c", 0, 0, 0.1625], ["Cl", "18f", 0.0059, 0.3924, 0.9382]], "relaxed_in": "r²SCAN+rVV10", "starting_structure": "a calculated one from the Alexandria database"}, "ground_state": {"method": "r²SCAN+rVV10", "program": "our DFT code", "energy_above_hull_meV_per_atom": 74, "magnetic_order": "none"}, "notes_on_the_results": {"notes": ["The remaining notes are on the crystal's structure and ground state.", "The crystal's relaxation moved far from the starting structure.", "The crystal's strongest bonds, judged by their lengths, formed layers before its relaxation, and now form a three-dimensional network."]}, "run_times": {"this_property": ["Our DFT code, r²SCAN+rVV10 single point with Bader charges (12 atoms, 196 k-points): 10 s on 16 vCPUs (AMD EPYC)."]}}